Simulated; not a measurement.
{"formula": "MgB2C2", "space_group": "Cmce", "property": "point defect", "of": {"defect": "P on C's site", "site": ["C", "8f", 0, 0.0795, 0.7696]}, "method": {"name": "r²SCAN supercell at one k-point, searched from several starting structures in PBEsol, corrected for its size, and set against HSE06's band edges", "program": "VASP 6.6.1, with our DFT code for the band edges and the permittivity, and pydefect 0.10.1 for the correction", "known_error": "Twenty donors' levels were 0.15 eV from measured ones on average, but the seven deeper than 0.1 eV were 0.4 off and the worst 1.4; formation energies were 0.5 eV off for Schottky and Frenkel pairs, nearly all in halides, and a like calculation of neutral oxygen vacancies was 0.8 eV off."}, "notes": ["Charges from +1 to −1 were calculated, in a supercell of 120 atoms whose images lie 10.3 Å apart. There, at one mean-value k-point, away from Γ, VASP relaxed twelve defect structures with PBEsol, and then, with r²SCAN, the best at each charge that the defect held. A relaxation stops, often at its first step in the second functional, once it is predicted to gain under 4 meV more in the first or 8 meV in the second, and that gain is counted. One that runs out of steps may have up to 50 meV left. The size correction (after Kumagai and Oba) uses a static permittivity of 9.4 to 14.5 by axis. Of three sites it is on the one that is lowest at a charge of +1, by 0.02 and 0.14 eV in PBEsol. Its other charges were started only there, and on another site its levels may differ.", "The remaining notes are on the crystal's structure and ground state.", "The gap in r²SCAN is typically 20 to 30% too narrow, by our tests."], "caution": "Some of these results are doubtful; see the notes after them.", "values": {"host_band_gap_eV": 1.89, "stable_charges": [1, 0], "transition_levels": [{"charges": "+1/0", "above_valence_band_eV": 1.77, "below_conduction_band_eV": 0.12, "kind": "probably a shallow donor"}], "formation_energy_with_fermi_level_at_valence_band_top_eV": {"+1": 1.36, "0": 3.13, "-1": 5.47}, "formation_energy_with_fermi_level_in_mid_gap_eV": 2.31, "growth_for_these_energies": {"favours_the_defect": "most", "chemical_potentials_from_elements_at_0_K_eV": {"P": -1.0, "C": 0.0}, "in_equilibrium_with": ["elemental C", "solid B₆P from the Materials Project", "solid Mg₃P₂ from the Materials Project"]}, "unpaired_electrons": {"+1": 0, "0": 1}}, "structure": {"cell": {"a": 10.881, "b": 9.429, "c": 7.413}, "sites": [["Mg", "8d", 0.1523, 0, 0], ["Mg", "8f", 0, 0.221, 0.4893], ["B", "8e", 0.25, 0.0941, 0.25], ["B", "8f", 0, 0.0883, 0.2242], ["B", "16g", 0.1278, 0.1592, 0.7448], ["C", "8e", 0.25, 0.4267, 0.25], ["C", "8f", 0, 0.0795, 0.7696], ["C", "16g", 0.1245, 0.1746, 0.2238]], "relaxed_in": "r²SCAN", "starting_structure": "a calculated one from the Materials Project"}, "ground_state": {"method": "r²SCAN", "program": "our DFT code", "energy_above_hull_meV_per_atom": 0, "magnetic_order": "none"}, "notes_on_the_results": {"notes": ["Aligned by the mean electrostatic potential, HSE06's valence-band top lies 0.53 eV below r²SCAN's, and its conduction-band bottom 0.06 eV above r²SCAN's, whose gap is 1.31 eV with the supercell's settings. Unless it is said below, a deep level stays put while those edges move, so its depth changes by that edge's shift.", "No negative state was found to be stable in the gap (though the crossing (0/−1) lies only 0.44 eV inside the conduction band). At a charge of 0 the electron has a wide orbital made of the band's own states, so that electron's energy is counted from the conduction-band bottom, and moves with it from r²SCAN to HSE06.", "At a charge of +1, it has 3 B at 1.80 to 1.83 Å and 1 Mg at 2.50 Å, where C had 3 B at 1.59 Å and 1 Mg at 2.47 Å, and lies 0.3 Å off the site. At a charge of 0, with one unpaired electron, it has 3 B at 1.79 to 1.83 Å and 1 Mg at 2.49 Å, where C had 3 B at 1.59 Å and 1 Mg at 2.47 Å, and lies 0.3 Å off the site.", "At a charge of −1 it or the atoms near it can rearrange, but the best such structure that was found misses being stable by 0.44 eV where it comes nearest: it has 3 B at 1.87 to 1.93 Å and 2 Mg at 2.30 to 2.61 Å, where C had 3 B at 1.59 Å and 1 Mg at 2.47 Å, and lies 1.1 Å off the site.", "At a charge of −1 the extra electrons spread widely from each of the search's usual starting structures that settled in PBEsol, whose conduction band lies too low. So four distorted starting structures were relaxed again at a k-point where that band lies 0.22 eV higher. The lowest structure that kept those electrons localised gave no such state back at the usual k-point, with its atoms held. A DX centre isn't ruled out.", "The level (+1/0) is probably shallow, since nearly all of its depth is the correction for the cell's size. Only the nearest neighbours are listed, so longer bonds may be left out."]}, "run_times": {"this_property": ["Our DFT code, r²SCAN single point (40 atoms, 32 k-points): 12 s on 4 vCPUs (AMD EPYC).", "Our DFT code, HSE06 single point with band energies (40 atoms, 48 k-points, bands at 3 k-points): 4.1 min on 16 vCPUs (AMD EPYC).", "Our DFT code, r²SCAN single point with band energies (40 atoms, 48 k-points, bands at 4 k-points): 7 s on 16 vCPUs (AMD EPYC).", "Our DFT code, r²SCAN DFPT Γ-point phonons, permittivity and Born charges with their ground state (40 atoms, 72 k-points, further k-points of its own for the field's response): 3.1 min on 16 vCPUs (AMD EPYC).", "pydefect, finite-size charge corrections, 12 runs: 2 to 3 s each on 4 vCPUs, summing to 30 s.", "Its runs, timed or not, include those on the perfect crystal, and any on an element, but not those behind its hull of competing phases."]}}